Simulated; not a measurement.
{"material": "amorphous Ta₅₂Ba₁₉Ti₁₇W₁₂ oxide", "nominal_atomic_percent": {"Ba": 5.96, "O": 68.65, "Ta": 16.3, "Ti": 5.33, "W": 3.76}, "how_its_cells_were_made": "The learned potential PET-MAD-S 1.6 cooled 6 melts of about 98 atoms (starting temperature 4000 to 4400 K) at 88 to 98 K/ps, with its pressure corrected to DFT's, to 45% of their starting temperature, and then to 300 K in a few ps. VASP, in r²SCAN+rVV10 without spin, then relaxed each glass's atoms and volume at 0 K. Springs kept the hot anions from pairing. So fast a quench leaves more disorder than a real glass has, and the composition may really crystallise or unmix.", "cell": "Number 2 of 6. One cell's values scatter about the glass's.", "atoms_in_the_cell": {"Ba": 6, "O": 68, "Ta": 16, "Ti": 5, "W": 4}, "structure": {"method": "A learned potential's quench, last relaxed in r²SCAN+rVV10 by our DFT code.", "cubic_cell_side_angstrom": 11.42, "positions_angstrom": {"Ba": [[10.19, 2.62, 0.89], [7.97, 0.07, 9.95], [6.67, 5.67, 3.66], [2.42, 5.66, 1.51], [5.14, 2.34, 7.09], [0.01, 7.36, 5.86]], "O": [[10.14, 9.72, 6.11], [2.48, 3.16, 4.65], [8.9, 4.52, 2.69], [2.65, 7.37, 9.14], [10.11, 8.61, 0.34], [0.52, 0.34, 8.08], [0.23, 2.47, 6.41], [7.3, 2.62, 8.71], [4.66, 11.14, 6.39], [2.42, 10.79, 1.87], [9.96, 9.64, 9.03], [8.78, 9.31, 2.65], [8.28, 7.41, 10.03], [5.71, 10.36, 3.19], [3.41, 4.32, 6.83], [5.67, 7.73, 10.43], [2.76, 0.92, 11.17], [3.69, 8.0, 1.18], [5.52, 9.1, 5.47], [1.51, 9.39, 10.42], [8.85, 0.28, 1.02], [4.07, 0.88, 4.27], [11.15, 6.46, 10.44], [6.75, 8.26, 7.85], [10.08, 1.59, 9.82], [2.67, 6.66, 6.31], [0.87, 9.26, 7.54], [2.01, 3.05, 0.73], [0.1, 4.67, 1.82], [4.22, 1.87, 2.01], [2.96, 4.7, 9.68], [8.59, 2.48, 5.78], [6.81, 9.98, 0.77], [3.02, 10.91, 8.86], [4.12, 10.0, 11.21], [3.88, 1.89, 9.2], [1.1, 5.46, 4.31], [10.11, 6.88, 8.16], [5.67, 0.92, 11.1], [4.09, 8.92, 7.72], [9.89, 5.18, 5.33], [0.33, 9.04, 3.94], [2.96, 9.8, 4.23], [1.04, 5.43, 7.99], [1.02, 2.86, 9.48], [10.32, 7.03, 3.06], [10.86, 3.12, 4.1], [5.01, 6.13, 8.23], [5.62, 10.78, 8.84], [7.75, 5.3, 8.26], [6.57, 5.16, 10.39], [3.9, 5.68, 3.77], [6.26, 7.37, 1.8], [7.57, 2.97, 11.31], [9.53, 4.4, 10.22], [9.56, 0.55, 7.3], [11.2, 10.62, 2.16], [7.28, 10.76, 6.8], [1.09, 8.26, 1.51], [5.97, 3.6, 2.33], [1.21, 1.35, 2.84], [6.74, 1.26, 2.31], [5.43, 3.52, 4.83], [10.16, 3.74, 7.88], [8.68, 0.04, 4.0], [0.87, 0.22, 5.06], [6.5, 1.12, 5.0], [4.52, 3.43, 11.29]], "Ta": [[2.79, 5.14, 5.08], [5.48, 2.15, 3.64], [7.75, 10.93, 2.19], [5.89, 2.54, 0.7], [1.17, 10.61, 3.49], [10.52, 8.76, 2.18], [6.61, 6.72, 9.08], [2.77, 2.92, 10.31], [0.95, 2.15, 4.67], [5.54, 8.53, 0.67], [8.2, 0.59, 5.67], [2.39, 9.3, 0.66], [10.86, 5.4, 8.89], [10.5, 5.12, 3.27], [2.35, 9.2, 8.68], [3.1, 5.8, 8.08]], "Ti": [[2.56, 1.45, 1.5], [4.25, 0.13, 10.09], [9.96, 7.9, 10.08], [10.04, 3.53, 5.99], [11.13, 2.0, 8.51]], "W": [[10.68, 10.48, 7.59], [4.57, 10.51, 4.58], [7.83, 4.03, 9.65], [5.69, 9.7, 7.32]]}}, "density": {"method": "The volume that VASP's r²SCAN+rVV10 gave after the learned potential's quench.", "known_error": "It was 4% from the measured density (root mean square) in 45 oxide glasses and dense films.", "g_per_cm3": 6.45}, "thermal_conductivity": {"method": "Calculated by the harmonic theory of Allen and Feldman, in r²SCAN+rVV10 without spin, by our plane-wave PAW DFT code. That relaxed the cell's atoms again at its volume, to 0.003 eV/Å, and found its force constants by perturbation theory, at 500 eV and Γ. They were interpolated to 4×4×4 wavevectors, with the long-ranged forces of the Born charges. A mode's diffusivity sums its couplings to the others by the heat flux, and we gave that sum's delta function a Gaussian's standard deviation of 1.1 meV, which is four spacings of the lower half of the modes. The modes have Bose–Einstein statistics, and the structure is frozen at every temperature. Anharmonicity, the long free paths of sound waves, any electrons' heat and a film's interfaces are left out.", "known_error": "It usually reads low, and it failed its check on films. For about 55 bulk oxide glasses at room temperature, it gave a median 0.8 of the measured value, and 0.65 to 1.1 for eight in ten. About a quarter of those were measured as diffusivities, which we multiplied by our own heat capacities. For 19 oxide and nitride films the median was 0.8 too, but that range was 0.5 to 1.6, and it predicted the changes between one laboratory's films no better than assuming none. In–Zn and In–Ga–Zn oxides read 0.45 to 0.75, and no oxide of Hf or Zr could be checked. Other temperatures are nearly unchecked, and the cold values can be much lower still, as Si₃N₄'s was at 100 K.", "at_300_k_w_per_m_k": 0.548, "along_x_y_and_z_at_300_k_w_per_m_k": [0.549, 0.516, 0.579], "by_temperature_w_per_m_k": {"100 K": 0.296, "150 K": 0.391, "200 K": 0.459, "250 K": 0.51, "300 K": 0.548, "400 K": 0.598, "500 K": 0.628, "600 K": 0.646}}, "dielectric_response": {"method": "Perturbation theory in r²SCAN+rVV10 by our DFT code, on a shifted 2×2×2 mesh, with the ions' part from the harmonic modes at Γ. One soft mode can dominate that part in a cell.", "known_error": "These weren't themselves checked against measurements. In 356 oxide cells both constants were a median 2% above those of a method in VASP, whose static constant erred by about 25% against measured oxides. That one was 1.6 to 1.8 times too high for five of nine films with much La or Zr, and only 0.4 to 0.6 of the four highest measured constants, those of Nb₂O₅, SrTa₂O₆, LaLuO₃ and a bismuth borate.", "electronic_dielectric_constant": 3.98, "static_dielectric_constant": 17.6, "mean_born_charges_e": {"Ba": 2.91, "O": -2.33, "Ta": 5.86, "Ti": 4.73, "W": 5.9}}, "run_times": ["r²SCAN+rVV10 relaxation, perturbation theory with a field and Allen–Feldman sums in our DFT code (99 atoms): 674 s on 16 vCPUs (AMD EPYC)."]}